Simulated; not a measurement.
{"formula": "ScTi2Mn9", "space_group": "R-3m", "property": "magnetic ground state among collinear orders", "method": {"name": "r²SCAN", "program": "dft", "known_error": "On metals of V to Ni other than oxides and halides in our tests, it told rightly whether a magnet has a net moment or is an antiferromagnet in 82 of 96, made strong magnets' net moments 14% too large on average, and gave moments to 13 of 22 that have no magnetic order. Its competing phases and elements may have used any of our builds. Put on one zero, their energies agreed within 0.13 meV per atom in nine of ten, but about one magnetic run in fifty ended in another state."}, "notes": ["The moments are spins alone, and a site's is that within a sphere whose radius is about 0.4 of its atom's shortest bond.", "A label such as Mn1 counts that element's sites, in the structure's order.", "The polarisation is averaged over about 0.1 eV.", "Moments that are too large can reverse the polarisation's sign, as they do in iron.", "In our tests r²SCAN made most magnetic metals' net moments too large, a few by over half. A weak moment can be several times too large, and even a large one may not be real.", "r²SCAN's large moments on Mn made several metals' volumes over 5% too large in our tests."], "caution": "Some of these results are doubtful; see the notes after them.", "structure": {"cell": {"a": 5.146, "c": 23.602}, "sites": [["Sc", "3a", 0, 0, 0], ["Ti", "6c", 0, 0, 0.1443], ["Mn", "3b", 0, 0, 0.5], ["Mn", "6c", 0, 0, 0.3336], ["Mn", "18h", 0.1643, 0.8357, 0.2452]], "relaxed_in": "r²SCAN", "starting_structure": "a calculated one from the Alexandria database"}, "values": {"magnetic_order": "ferrimagnetic", "kind_of_order_is_decided_in_this_method": false, "net_moment_μB_per_formula_unit": 6.62, "magnetisation_T": 0.43, "site_moments_μB": {"Sc": -0.15, "Ti": -1.06, "Mn1": -2.46, "Mn2": -3.34, "Mn3": 3.06}, "spin_polarisation_at_fermi_level_percent": 37, "list_of_orders": [{"order": "the ground state's order (spins opposed in all of the Mn1–Mn3 pairs at 2.39 Å, none of the Mn3–Mn3 pairs at 2.54 Å, all of the Mn2–Mn3 pairs at 2.55 Å and all at 2.56 Å)", "energy_meV_per_magnetic_atom": 0}, {"order": "spins opposed in all of the Mn1–Mn3 pairs at 2.39 Å, 2/3 of the Mn3–Mn3 pairs at 2.54 Å, 2/3 of the Mn2–Mn3 pairs at 2.55 Å and all at 2.56 Å (0.5 μB on Ti)", "energy_meV_per_magnetic_atom": 45}, {"order": "spins opposed in 5/6 of the Mn1–Mn3 pairs at 2.39 Å, 1/3 of the Mn3–Mn3 pairs at 2.54 Å, 5/6 of the Mn2–Mn3 pairs at 2.55 Å and 5/6 at 2.56 Å (0.8 μB on Ti)", "energy_meV_per_magnetic_atom": 47}]}, "ground_state": {"method": "r²SCAN", "program": "dft", "energy_above_hull_meV_per_atom": 83}, "notes_on_the_results": {"notes": ["By their coarse meshes of k-points, the list's energies can be several meV off.", "The magnetic order is undecided, since the lowest states are too close to rank with confidence. One of them has opposed spins and no net moment, and the values are for another. Spins are opposed in all of the Mn1–Mn3 pairs at 2.39 Å and in none of the Mn3–Mn3 pairs at 2.54 Å.", "This is the lowest state found from 64 collinear starts. The list's distances and energies, per Mn, are from rougher runs with fewer k-points, on the structure relaxed from parallel spins. Some spins of a parallel start turned over by themselves, so there is no relaxed parallel state to compare with. The list leaves out further states, from +74 up."]}}